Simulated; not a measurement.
{"formula": "Ni5Ga", "space_group": "Cmmm", "property": "magnetic moments under pressure", "method": {"name": "r²SCAN, from cells of slightly less and more volume with the shape and atoms relaxed, at 0 K", "program": "dft", "known_error": "In our tests of r²SCAN on three strongly magnetic metals, the net moment's fall with pressure was within 12% of the measured one in two of them, but three times too small in YFe₂, and in 29 crystals whose d ln m/d ln V was 1 or more, another meta-GGA found no magnetic order in half, and typically differed by a factor of two in the rest."}, "notes": ["The remaining notes are on the crystal's structure and ground state.", "r²SCAN can give a metal moments that are too large, or that the real one lacks, and can choose the wrong order."], "values": {"log_moment_slope_with_log_volume": 1.68, "hydrostatic_bulk_modulus_GPa": 205}, "structure": {"cell": {"a": 3.543, "b": 10.493, "c": 3.513}, "sites": [["Ni", "2a", 0, 0, 0], ["Ni", "4i", 0, 0.3307, 0], ["Ni", "4j", 0, 0.1678, 0.5], ["Ga", "2c", 0.5, 0, 0.5]], "relaxed_in": "r²SCAN", "starting_structure": "a calculated one from the Alexandria database"}, "ground_state": {"method": "r²SCAN", "program": "dft", "energy_above_hull_meV_per_atom": 17, "magnetic_order": "ferromagnetic"}, "notes_on_the_results": {"notes": ["With 2% less and more volume (steps of 0.02 in ln V), and the shape and atoms relaxed, in the same magnetic order, the pressure changes by +4.31 and −3.90 GPa, which is a bulk modulus of 205 GPa. Each 1% of volume changes a by 0.34%, b by 0.33% and c by 0.34%.", "The integral of the spin density's size, which is 0.50 μB per atom, changes by −3.26% when squeezed and by +3.45% when stretched, so d ln m/d ln V is 1.68. The net moment changes by −0.068 and +0.073 μB per formula unit."]}, "run_times": {"this_property": ["r²SCAN relaxation in a fixed cell, 6 runs (6 atoms, 1,344 k-points, spin-polarised): from 11 s to 24 s (both of those: 3 steps) on 16 vCPUs, summing to 1.8 min."]}}